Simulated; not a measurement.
{"formula": "K4ZnPu3O12", "space_group": "Im-3m", "property": "refractive index and optical absorption", "method": {"name": "r²SCAN by independent particles, moved to HSE06's gap, without excitons, local fields, phonons or spin–orbit coupling", "program": "dft", "known_error": "In our test on PbTe, whose gap spin–orbit coupling nearly closes, this method falsely made it a solar cell of 28% efficiency."}, "notes": ["Spin–orbit coupling, which is left out, splits a partly filled f shell, and may change the gap and this spectrum markedly.", "The onsets share the error of HSE06's gap. We have no test on such magnets, and in our tests on four magnetic dioxides of actinides HSE06 missed the measured gap by 0.3 eV on average.", "Coordinates of k are in the reciprocal axes of the conventional cell.", "The remaining notes are on the crystal's structure and ground state.", "A partly filled 5f shell has several states in r²SCAN, and a calculation can end in one that is up to 0.1 eV per atom above the lowest, with another gap and another ranking of the magnetic orders.", "r²SCAN puts the filled 5f levels of plutonium too high and the empty ones too low, so the real gap may be much wider than r²SCAN's, as it was by 1.5 to 2 eV in our tests of three dioxides.", "The ground state's two gaps alone don't show whether spin–orbit coupling has inverted the bands.", "With spin–orbit coupling a gap in r²SCAN is usually too narrow, unless the bands are inverted, so it needn't be nearer the real one than the gap without.", "r²SCAN can choose the wrong magnetic order, or give one to a crystal that really has none."], "caution": "Some of these results are doubtful; see the notes after them.", "structure": {"cell": {"a": 8.36}, "sites": [["K", "8c", 0.25, 0.25, 0.25], ["Zn", "2a", 0, 0, 0], ["Pu", "6b", 0, 0.5, 0.5], ["O", "12d", 0.25, 0, 0.5], ["O", "12e", 0.2659, 0, 0]], "relaxed_in": "r²SCAN", "starting_structure": "a calculated one from the Alexandria database"}, "values": {"refractive_index_at_long_wavelengths": 2.4, "electronic_permittivity": 5.77, "refractive_index_at_589_nm": 3.64, "abbe_number": null, "onset_of_direct_absorption_at_1_per_μm_eV": 2.09, "onset_above_band_gap_eV": 0.0, "onset_of_direct_absorption_at_10_per_μm_eV": 2.12, "direct_absorption_at_589_nm_per_μm": 7.0, "efficiency_of_an_ideal_solar_cell_0.5_μm_thick_by_direct_absorption_percent": 20.4}, "ground_state": {"method": "r²SCAN", "program": "dft", "energy_above_hull_meV_per_atom": 59, "magnetic_order": "ferromagnetic"}, "notes_on_the_results": {"notes": ["Spin–orbit coupling takes much of r²SCAN's gap, so this spectrum, which lacks it, may be far from the real one.", "Every transition is moved up by 1.52 eV, which makes the least direct gap 2.09 eV, as in HSE06. That is also its band gap. The calculated cell is nearly 4 copies of a smaller one, whose bands it folds together, so the least direct gap here may be an indirect gap of that smaller cell.", "The transition across r²SCAN's least direct gap, at a point near k = (0.5, 0.5, 0.25) in this cell's folded zone, is weak: its Kane energy 2|p|²/m is 0.09 eV, as a mean over polarisations. The first transition at that point whose mean Kane energy is 1 eV or more lies 3.03 eV higher. But absorption is strong just above that gap, so the transition across the least direct gap doesn't describe the edge.", "Up to 9 eV, the mean ε₂, smoothed by 0.1 eV, has peaks of 7.5 at 2.3 eV, 2.8 at 3.9 eV, 5.8 at 6.3 eV and 4.8 at 7.8 eV.", "Light of 589 nm lies above the direct gap, so the index there is the real part of a complex one, which we haven't tested and which can change fast with the wavelength. The index doesn't rise from 656 nm to 486, where it is 2.88 and 2.28, so it has no Abbe number.", "Sunlight (AM1.5G) offers 12.6 mA/cm² above the band gap of 2.09 eV, of which a film 500 nm thick on a mirror, with no reflection at its front, absorbs 12.3. With only the radiative loss of a perfect absorber with that gap, a film's efficiency would be 20.4%. That is as uncertain as the absorption near the edge.", "The shift exceeds the gap that it corrects, so the strength of the absorption near the edge is uncertain. Where that absorption is strong, the index is uncertain too, even at long wavelengths. In a magnet one shift for all transitions is crude, and those within an ion's own shell, which colour many such crystals, are missing. With Pu, spin–orbit coupling could lower the edge by anything from almost nothing to about 1.2 eV, and no value from this spectrum is corrected for that. If p, d or f levels of Pu form a band edge, spin–orbit coupling mixes them, which can brighten a weak or forbidden transition, though not one that parity forbids. r²SCAN misplaces the f levels of Pu, so the transitions from or to them are unreliable.", "The remaining notes are on the crystal's structure and ground state.", "The ground state's moments on plutonium are the spins alone, without the orbital moments that spin–orbit coupling brings. The real moments on plutonium, and their order, may be quite different, or they may vanish."]}, "run_times": {"this_property": ["HSE06 single point with band energies, 2 runs (20 atoms, 3×3×3 k-mesh, bands at 4 k-points, spin-polarised): 2.5 to 2.9 min each on 16 vCPUs (Intel Xeon).", "PBEsol+U single point, 2 runs (20 atoms, 2×2×2 k-mesh, spin-polarised): 16 to 17 s each on 4 vCPUs (Intel Xeon).", "PBEsol+U search for the lowest filling of the orbitals (20 atoms, 2×2×2 k-mesh, spin-polarised, light settings): 3.1 min on 4 vCPUs (Intel Xeon).", "r²SCAN single point with independent-particle optics, 2 runs (20 atoms, 256 k-points, spin-polarised): 39 s (1 k-point for the optics, 63 empty bands) and 6.8 min (98 empty bands, k·p interpolation between the k-points) on 16 vCPUs (Intel Xeon).", "Together these used 3.7 vCPU-hours."]}}